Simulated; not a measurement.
{"formula": "Cs2UO2Cl4", "space_group": "C2/m", "property": "dielectric response", "method": {"name": "r²SCAN perturbation theory for the field, and r²SCAN+rVV10 finite displacements for the vibrations, at 0 K", "program": "dft", "known_error": "In our tests against measurements, in r²SCAN, electronic permittivities under 5, in transition metals' compounds, were typically 10% off (4 crystals), and static ones under 20 were 4% off (85, mostly measured at room temperature), but no tested crystal had Pa or a heavier actinide."}, "notes": ["The indices and the reflectance, at normal incidence, hold well below the gap and above the vibrations, and the polarisability is by Clausius and Mossotti's relation. A single permittivity is a mean over directions, and the single index and the reflectance follow from the mean electronic permittivity. The principal indices are listed lowest first, and the birefringence is their spread.", "Tensors have x along a and y in the plane of a and b, and a Born tensor is that of the atom at its site's listed position, with a row for each direction of the field.", "The listed frequencies are harmonic, at Γ and transverse, with each degenerate set given once. Stability away from Γ wasn't calculated.", "The values leave out spin–orbit coupling.", "The remaining notes are on the crystal's structure and ground state.", "Where empty 5f levels set the gap, that in r²SCAN+rVV10 can be far narrower than a hybrid functional's, and we haven't tested it against measurement.", "With spin–orbit coupling a gap in r²SCAN+rVV10 is usually too narrow, so it needn't be nearer the real one than the gap without."], "values": {"static_permittivity": 5.65, "electronic_permittivity": 2.87, "ionic_permittivity": 2.78, "refractive_index": 1.69, "principal_refractive_indices": [1.622, 1.717, 1.74], "birefringence": 0.117, "reflectance_below_the_gap": 0.066, "electronic_polarisability_Å3_per_formula_unit": 23.4, "static_permittivity_tensor": [[5.3, 0, -0.37], [0, 6.72, 0], [-0.37, 0, 4.93]], "electronic_permittivity_tensor": [[2.83, 0, -0.15], [0, 3.03, 0], [-0.15, 0, 2.75]], "born_charges_e": [{"site": "Cs", "mean": 1.38, "tensor": [[1.43, 0, -0.01], [0, 1.31, 0], [0, 0, 1.41]]}, {"site": "U", "mean": 4.21, "tensor": [[4.17, 0, 0.28], [0, 4.31, 0], [0.2, 0, 4.14]]}, {"site": "O", "mean": -1.24, "tensor": [[-1.38, 0, -0.9], [0, -0.67, 0], [-0.88, 0, -1.68]]}, {"site": "Cl", "mean": -1.12, "tensor": [[-1.07, -0.39, 0.38], [-0.45, -1.4, 0.4], [0.39, 0.37, -0.9]]}], "infrared_active_frequencies_cm-1": [54, 65, 71, 112, 113, 117, 118, 238, 241, 250, 250, 906], "permittivity_that_each_adds": [0.66, 0.24, 0.49, 0.29, 0.21, 0.01, 0.14, 0.02, 0.05, 0.34, 0.28, 0.06], "other_optical_frequencies_cm-1": [39, 49, 59, 76, 88, 99, 131, 193, 201, 228, 265, 825], "highest_polar_longitudinal_frequency_cm-1": 938}, "measured": ["Measured: highest zone-centre phonon 922 cm⁻¹ (infrared spectroscopy).", "Measured: refractive index 1.614 (at 589 nm, least principal value).", "Measured: refractive index 1.687 (at 589 nm, greatest principal value).", "Measured: refractive index 1.608 (at 589 nm, least principal value)."], "structure": {"cell": {"a": 11.818, "b": 7.581, "c": 5.805, "beta": 101.41}, "sites": [["Cs", "4i", 0.3331, 0, 0.6756], ["U", "2a", 0, 0, 0], ["O", "4i", 0.1206, 0, 0.2394], ["Cl", "8j", 0.1009, 0.2543, 0.7945]], "relaxed_in": "r²SCAN+rVV10", "starting_structure": "a measured one from the Crystallography Open Database"}, "ground_state": {"method": "r²SCAN+rVV10", "program": "dft", "energy_above_hull_meV_per_atom": 0, "magnetic_order": "none"}, "notes_on_the_results": {"notes": ["Of the 2.78 that the ions add to the mean permittivity, 0.66 comes from the vibration at 54 cm⁻¹ (kinetic energy 56% Cs and 28% U), 0.49 from that at 71 cm⁻¹ (58% Cs and 33% U) and 0.34 from that at 250 cm⁻¹ (38% Cl, 32% U and 29% O). The polar vibrations' mean frequency, weighted by what each adds and taken over inverse squares, is 80 cm⁻¹.", "The lowest optical vibration's kinetic energy is 73% Cs and 20% Cl, and the highest one's 87% O and 13% U.", "The structure's symmetry forbids piezoelectricity."]}, "run_times": {"this_property": ["r²SCAN+rVV10 finite-difference Γ-point phonons with their ground state (9 atoms, 60 k-points): 19 min on 16 vCPUs (AMD EPYC).", "r²SCAN DFPT permittivity and Born charges with their ground state (9 atoms, 60 k-points, 72-point k-mesh for the field's response in a reduced basis, 480-point k-mesh for the sum of the electric susceptibility): 1.9 min on 16 vCPUs (AMD EPYC).", "Together these used 5.5 vCPU-hours."]}}